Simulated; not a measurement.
{"formula": "TaMnRuGa", "space_group": "F-43m", "property": "plasma frequency and Fermi velocity", "method": {"name": "r²SCAN", "program": "The DFT code and BoltzTraP2 26.3.1", "known_error": "In our tests on 28 metals, its plasma frequencies missed the measured ones by 13% in the median and were mostly too high, most of all in the magnets Fe and FeSn, at 1.7 and 2.6 times the measured."}, "notes": ["BoltzTraP2 interpolated the bands from 168 irreducible k-points. The sums over the Fermi surface are at 300 K, without spin–orbit coupling, averaged over magnetic domains. The plasma frequency is Drude's, unscreened. All electrons are taken to have one mean free path λ, which isn't calculated. Correlations that make electrons heavier are left out.", "These are the figures of the magnetic order that is given, and can change much with that order.", "The remaining notes are on the crystal's structure and ground state.", "r²SCAN can give a metal moments that are too large, or that the real one lacks, and can choose the wrong order."], "caution": "The crystal's structure or ground state is in some doubt; see the notes after the results.", "values": {"plasma_frequency_eV": 3.01, "rms_fermi_velocity_1e5_m_per_s": 3.24, "resistivity_times_mean_free_path_1e-16_ohm_m2": 18.3}, "structure": {"cell": {"a": 6.16}, "sites": [["Ta", "4a", 0, 0, 0], ["Mn", "4c", 0.25, 0.25, 0.25], ["Ru", "4d", 0.75, 0.75, 0.75], ["Ga", "4b", 0.5, 0.5, 0.5]], "relaxed_in": "r²SCAN", "starting_structure": "a calculated one from the Open Quantum Materials Database"}, "ground_state": {"method": "r²SCAN", "program": "dft", "energy_above_hull_meV_per_atom": 110, "magnetic_order": "antiferromagnetic"}, "notes_on_the_results": {"notes": ["On their own k-mesh, these sums have 0.48 states per eV and atom at the Fermi level.", "The remaining notes are on the crystal's structure and ground state.", "In its magnetic order, a distortion strains the crystal by up to 2.0%, which is averaged out in the structure that is given."]}, "run_times": {"this_property": ["r²SCAN single point with band energies, 3 runs (8 atoms, 2,048 k-points, spin-polarised): from 49 s (bands at 168 k-points) to 1.7 min (bands at 320 k-points) on 16 vCPUs (Intel Xeon), summing to 3.4 min.", "BoltzTraP2, band interpolation and Boltzmann transport, 2 runs (8 atoms, 10 bands): 3 s (75 irreducible k-points) and 4 s (168 irreducible k-points) on 4 vCPUs (AMD EPYC).", "Together these used 55 vCPU-minutes."]}}